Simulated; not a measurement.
{"formula": "YNi9Si3", "space_group": "C2/m", "property": "electric field gradients and quadrupole couplings", "method": {"name": "r²SCAN", "program": "our DFT code", "known_error": "In our tests on 74 crystals, 83 quadrupole couplings of various elements lay typically 10% from the measured ones, and within 25% four times in five, though small ones can be far off."}, "notes": ["The gradients are for atoms at rest. Vzz is the tensor's principal value of largest size. A coupling is the size of eQVzz/h, for the isotope's tabulated quadrupole moment Q (Stone, IAEA, INDC(NDS)-0833, 2021). A site's number counts its element's sites in the structure's order."], "caution": "Some of these results are doubtful; see the notes after them.", "structure": {"cell": {"a": 4.738, "b": 11.478, "c": 6.037, "beta": 111.21}, "sites": [["Y", "2a", 0, 0, 0], ["Ni", "2c", 0, 0, 0.5], ["Ni", "8j", 0.1029, 0.386, 0.2244], ["Ni", "8j", 0.1582, 0.1775, 0.344], ["Si", "2d", 0, 0.5, 0.5], ["Si", "4e", 0.25, 0.25, 0]], "relaxed_in": "r²SCAN", "starting_structure": "a calculated one from the Alexandria database"}, "values": {"sites": {"Y": {"Vzz_1e21_V_per_m2": -1.86, "asymmetry": 0.32}, "Ni1": {"Vzz_1e21_V_per_m2": 2.55, "asymmetry": 0.41, "Vzz_axis": "at 41° to its shortest bond (to Si)", "isotope": "61Ni", "quadrupole_coupling_size_MHz": 10.0, "highest_NQR_line_MHz": 5.13}, "Ni2": {"Vzz_1e21_V_per_m2": 1.69, "asymmetry": 0.38, "Vzz_axis": "towards a neighbouring Si", "isotope": "61Ni", "quadrupole_coupling_size_MHz": 6.62, "highest_NQR_line_MHz": 3.39}, "Ni3": {"Vzz_1e21_V_per_m2": 2.26, "asymmetry": 0.4, "Vzz_axis": "at 22° to its shortest bond (to Si)", "isotope": "61Ni", "quadrupole_coupling_size_MHz": 8.84, "highest_NQR_line_MHz": 4.54}, "Si1": {"Vzz_1e21_V_per_m2": -3.16, "asymmetry": 0.44}, "Si2": {"Vzz_1e21_V_per_m2": 2.62, "asymmetry": 0.16}}}, "ground_state": {"method": "r²SCAN", "program": "our DFT code", "energy_above_hull_meV_per_atom": 62, "magnetic_order": "none"}, "notes_on_the_results": {"notes": ["By Löwdin's projections, Ni1's d orbitals hold 8.87 electrons, and dxy + dx²−y² − (dxz + dyz)/2 − dz² is −0.02, with z along the axis of Vzz; Ni2's d orbitals hold 8.90 electrons, and dxy + dx²−y² − (dxz + dyz)/2 − dz² is +0.10, with z along the axis of Vzz; Ni3's d orbitals hold 8.90 electrons, and dxy + dx²−y² − (dxz + dyz)/2 − dz² is +0.06, with z along the axis of Vzz. These counts move charge from anions to cations, so they compare only between sites with like neighbours, and to about 0.03 electron. A positive imbalance makes Vzz more positive, but uneven p orbitals, which aren't counted, often outweigh it.", "The gradient at Ni1, Ni2 and Ni3 is less sure than the known error says. In our repeats of gradients over 0.3 × 10²¹ V/m² that passed our other checks, our DFT code's and VASP's sizes differed by over a quarter at 17 of 48 sites of Ni and 12 of 44 of Ir, against 4% of all others.", "At Y, Si1 and Si2, a coarser mesh of k-points may change the gradient by up to a quarter, or by 0.04 × 10²¹ V/m² where it is small."]}, "run_times": {"this_property": ["Our DFT code, r²SCAN single point with electric field gradients, 2 runs (13 atoms): 23 s (640 k-points) and 34 s (1,323 k-points) on 16 vCPUs (AMD EPYC).", "Our DFT code, r²SCAN single point (13 atoms, 640 k-points): 34 s on 16 vCPUs (AMD EPYC).", "Together these used 24 vCPU-minutes."]}}